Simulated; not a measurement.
{"formula": "BaSrPd2P2", "space_group": "P-3m1", "property": "relaxed structure and formation energy", "method": {"name": "r²SCAN", "program": "dft", "known_error": "On compounds other than oxides and halides in our tests, it missed measured formation enthalpies by 0.06 eV per atom and volumes by 1.6% on average. Its competing phases and elements may have used any of our builds. Put on one zero, their energies agreed within 0.13 meV per atom in nine of ten, but about one magnetic run in fifty ended in another state."}, "notes": ["A learned potential took the relaxation's first steps, and DFT finished it. No distortion of lower symmetry was looked for, except any that an order of spins or orbitals brings, so the crystal may be unstable against one.", "The hull is built from a list of measured and predicted phases of these elements, in the same method. Most of those were relaxed by a learned potential and then loosely by DFT, which in a few left the potential's cell as it was.", "In our tests the cohesive energies of 22 transition metals missed by 0.4 eV per atom on average, and a compound carries its elements' errors in proportion.", "The states at the Fermi level are averaged over about 0.1 eV.", "Our list of phases has no other structure of this formula, so none was compared."], "values": {"formation_energy_eV_per_atom": -1.094, "energy_above_hull_meV_per_atom": 18, "cohesive_energy_eV_per_atom": 4.23, "band_gap_eV": 0.0, "states_at_fermi_level_per_eV_per_atom": 0.5, "unenhanced_sommerfeld_coefficient_mJ_per_K2_per_mol_of_atoms": 1.19, "density_g_per_cm3": 5.96, "volume_Å3_per_atom": 23.21, "magnetic_order": "none", "dimensions_of_bonding": 3, "is_polar": false, "nearest_neighbours_Å": {"Pd–P": 2.41, "Sr–Pd": 3.27, "Ba–P": 3.4}, "neighbours": {"Ba": "6 P at 3.40 Å and 6 Pd at 3.40 Å [BaP₆ octahedron, angles 76 to 104°]", "Sr": "6 Pd at 3.27 Å and 6 P at 3.27 Å [SrP₆ octahedron, angles 79 to 101°]", "Pd": "3 P at 2.41 Å and 3 Sr at 3.27 Å [PdP₃ trigonal plane]", "P": "3 Pd at 2.41 Å, 3 Sr at 3.27 Å and 3 Ba at 3.40 Å [PPd₃Sr₃Ba₃ tricapped trigonal prism]"}, "lowest_mixture_of_other_formulas": [{"formula": "BaPdP", "space_group": "P2_1/c", "share_of_atoms": 0.5, "formation_energy_eV_per_atom": -1.107, "structure_is_from": "the Materials Project"}, {"formula": "SrPdP", "space_group": "P6_3/mmc", "share_of_atoms": 0.5, "formation_energy_eV_per_atom": -1.117, "structure_is_by_analogy": true}], "energy_above_that_mixture_meV_per_atom": 18}, "structure": {"cell": {"a": 4.173, "c": 9.236}, "sites": [["Ba", "1a", 0, 0, 0], ["Sr", "1b", 0, 0, 0.5], ["Pd", "2d", "1/3", "2/3", 0.2605], ["P", "2d", "1/3", "2/3", 0.7396]], "relaxed_in": "r²SCAN", "before_relaxation": {"source": "a calculated one from the Alexandria database", "space_group": "P-3m1", "cell": {"a": 4.204, "c": 9.247}, "sites": [["Ba", "1a", 0, 0, 0], ["Sr", "1b", 0, 0, 0.5], ["Pd", "2d", "1/3", "2/3", 0.2615], ["P", "2d", "1/3", "2/3", 0.7397]]}}, "notes_on_the_results": {"notes": ["Through its 6 P, Ba shares faces with 2 Sr, edges with 6 Ba and 6 Pd, and corners with 12 Sr and 6 Pd. Through its 6 P, Sr shares faces with 2 Ba, edges with 6 Sr and 6 Pd, and corners with 12 Ba and 6 Pd. Through its 3 P, Pd shares edges with 3 Ba and 3 Sr, and corners with 3 Ba, 3 Sr and 6 Pd (Pd–P–Pd 120°).", "The formation energy is relative to bcc Ba, fcc Sr (ferromagnetic in r²SCAN, unlike the real metal; the moments lower that metal by about 8 meV per Sr atom), fcc Pd (ferromagnetic in r²SCAN, unlike the real metal; the moments lower that metal by about 10 meV per Pd atom) and black P (measured enthalpies usually start from red P or else from white P, which lies higher).", "No lower state came from starting with parallel or opposed spins."]}, "run_times": {"relaxation_and_ground_state": ["The learned potential PET-MAD, first guess at the structure, which DFT may not use (6 atoms): 9 s on 4 vCPUs (Intel Xeon).", "r²SCAN single point, 10 runs: from 6 s (6 atoms, 243 k-points, light settings) to 13 s (12 atoms, 144 k-points, spin-polarised, light settings) on 4 vCPUs (AMD EPYC), summing to 99 s.", "r²SCAN single point, 2 runs (12 atoms, 144 k-points, spin-polarised, light settings): 8 to 9 s each on 16 vCPUs (AMD EPYC).", "r²SCAN relaxation (6 atoms, 300 k-points, 5 steps): 14 s on 4 vCPUs (AMD EPYC).", "r²SCAN relaxation (6 atoms, 882 k-points, 4 steps): 10 s on 16 vCPUs (AMD EPYC).", "r²SCAN single point with band energies (6 atoms, 450 k-points, bands at 192 k-points): 22 s on 4 vCPUs (AMD EPYC).", "Together these used 17 vCPU-minutes."]}}